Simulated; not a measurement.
{"formula": "SrCrO4", "space_group": "P2_1/c", "property": "relaxed structure and ground state", "method": {"name": "PBE0", "program": "dft", "in_general": "The crystal is relaxed with density functional theory in a plane-wave PAW code, using PBE0, a hybrid functional with a quarter of exact exchange, with spin. DFT starts from a learned potential's guess (PET-MAD or PET-OMat) where that lies near the starting structure, and from the starting structure too where the guess goes far. A few collinear magnetic orders are tried wherever a moment survives, and the relaxation keeps the starting symmetry unless such an order lowers it. All this is at 0 K, for perfectly ordered crystals, without zero-point energy, spin–orbit coupling, a Hubbard U or long-range dispersion forces. Here r²SCAN relaxes each crystal first and searches its magnetic orders. PBE0 then relaxes it again on a coarser k-mesh, and its energy is corrected to the usual mesh by the change that r²SCAN shows between the two. In HSE06, where we tested it, that leaves an error of about 2 meV per atom in an insulator, and up to 20 in a metal. Where both functionals give a crystal no moments and a gap of over 0.15 eV, and r²SCAN shows that the coarser mesh displaces its structure, that is corrected in the same way."}, "structure": {"cell": {"a": 6.753, "b": 7.414, "c": 8.603, "beta": 126.18}, "sites": [["Sr", "4e", 0.1774, 0.156, 0.275], ["Cr", "4e", 0.3086, 0.6631, 0.1967], ["O", "4e", 0.1206, 0.6651, 0.619], ["O", "4e", 0.1956, 0.5051, 0.2544], ["O", "4e", 0.3314, 0.5985, 0.0283], ["O", "4e", 0.4162, 0.2171, 0.1235]], "relaxed_in": "PBE0", "starting_structure": "a measured one from the Crystallography Open Database", "before_relaxation": {"space_group": "P2_1/c", "cell": {"a": 6.741, "b": 7.375, "c": 8.591, "beta": 126.77}, "sites": [["Sr", "4e", 0.1699, 0.159, 0.2719], ["Cr", "4e", 0.3108, 0.6649, 0.1977], ["O", "4e", 0.1177, 0.6627, 0.6201], ["O", "4e", 0.2022, 0.5055, 0.2584], ["O", "4e", 0.3275, 0.6012, 0.0256], ["O", "4e", 0.4105, 0.2179, 0.1224]]}}, "values": {"volume_Å3_per_atom": 14.49, "density_g_per_cm3": 3.89, "formation_energy_eV_per_atom": -2.224, "band_gap_eV": 5.21, "least_direct_gap_eV": 5.23, "magnetic_order": "none"}, "measured": ["Measured at an unlisted temperature: a = 6.741 Å, b = 7.375 Å, c = 8.591 Å and β = 126.77° (Effenberger and Pertlik, Zeitschrift für Kristallographie, 1986; COD 9014695). The relaxed volume is 1.6% larger. In the measured cell, the relaxed fractional coordinates put every atom within 0.05 Å of its measured place."], "notes_on_the_results": {"notes": ["Relaxed SrCrO₄: space group P2_1/c, 24 atoms in the primitive cell, 14.49 Å³ per atom, 3.89 g/cm³", "Neighbours: Sr has 9 O at 2.59 to 2.97 Å [1 more O at 3.37 Å]. Cr has 4 O (2 at 1.62, 1 at 1.63 and 1 at 1.64 Å) [CrO₄ tetrahedron, angles 105 to 112°]. O1 has 1 Cr at 1.64 Å and 3 Sr (1 at 2.65, 1 at 2.74 and 1 at 2.97 Å). O2 has 1 Cr at 1.63 Å and 2 Sr at 2.60 and 2.63 Å. O3 has 1 Cr at 1.62 Å and 2 Sr at 2.59 and 2.72 Å. O4 has 1 Cr at 1.62 Å and 2 Sr at 2.60 and 2.64 Å. The shortest Sr–Cr distance is 3.33 Å.", "Formation energy: −2.224 eV per atom, from fcc Sr (space group Fm-3m), antiferromagnetic bcc Cr (space group Im-3m) and O₂ molecules.", "Magnetism: no moments. No lower state with moments came from a search in r²SCAN, or from a start with high spins in PBE0.", "r²SCAN had relaxed the crystal to 14.32 Å³ per atom.", "Band gap (PBE0): 5.21 eV, indirect, from the zone-boundary point k = (0.5, 0, 0) to a point near k = (0.25, 0.18, 0.19). At their nearest, the two edges' k-points lie 0.28 Å⁻¹ apart. The least direct gap is 5.23 eV, at a point near k = (0.5, 0.09, 0). On this structure r²SCAN's gap is 3.27 eV, and its least direct gap is 3.29 eV. Here k is in the reciprocal axes of the conventional cell."]}, "run_times": {"this_calculation": ["The learned potential PET-OMat, first guess at the structure, which DFT may not use (24 atoms): 11 s on 4 vCPUs (AMD EPYC).", "r²SCAN single point, 3 runs (24 atoms): from 9 s (120 k-points) to 16 s (126 k-points) on 16 vCPUs (AMD EPYC), summing to 35 s.", "r²SCAN single point (24 atoms, 12 k-points): 10 s on 4 vCPUs (Intel Xeon).", "r²SCAN relaxation (24 atoms, 36 k-points, 6 steps): 12 s on 16 vCPUs (AMD EPYC).", "PBE0 single point, 2 runs (24 atoms, 12 k-points): 12 s and 45 s (spin-polarised) on 16 vCPUs (AMD EPYC).", "PBEsol+U single point (24 atoms, 8 k-points, spin-polarised): 19 s on 4 vCPUs (Intel Xeon Platinum 8488C).", "PBE0 single point (24 atoms, 12 k-points, spin-polarised): 2.3 min on 16 vCPUs (AMD EPYC).", "PBE0 relaxation (24 atoms, 12 k-points, 5 steps): 38 s on 16 vCPUs (AMD EPYC).", "r²SCAN single point with band energies, 2 runs (24 atoms, 36 k-points): 10 s (bands at 54 k-points) and 11 s (bands at 90 k-points) on 16 vCPUs (AMD EPYC).", "r²SCAN single point with band energies (24 atoms, 36 k-points, bands at 8 k-points): 22 s on 4 vCPUs (Intel Xeon).", "PBE0 single point with band energies (24 atoms, 20 k-points, bands at 5 k-points): 27 s on 16 vCPUs (AMD EPYC).", "Together these used 92 vCPU-minutes."]}}